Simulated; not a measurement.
{"subject": "Diffusion of one Mn adatom on Al(111) under 3% of biaxial compression", "series": ["Adatoms on Al(111) under 3% of biaxial compression, in which the adatom changes", "Mn adatoms on Al(111), under strain, in which the biaxial strain changes"], "substrate": "The cell has Al₆₄ and one adatom, in 10.95 × 10.95 Å at 60°, and is 22.4 Å high. It was cut from the fcc crystal (a = 3.990 Å in r²SCAN+rVV10), with close-packed rows along x, and its lowest 32 atoms are held. The clean slab was relaxed in each semilocal method, also from one random shake, which found nothing lower by over 0.02 eV. No other reconstruction was tried, whatever the real face does.", "method": {"r²SCAN+rVV10": "Plane-wave PAW in the DFT code, with a cutoff of 510 eV (the middle of a smooth one), 3 × 3 k-points centred on Γ, Gaussian smearing of 0.15 eV extrapolated to zero, and a dipole correction. Spin is collinear, with a free moment. Each site and saddle is converged to 0.03 eV/Å on DFT's own forces, and each saddle's DFT curvature along its path is negative or nearly zero, unless a doubt says otherwise. Forces had an SCF tolerance of 1e-6 eV an atom, which is looser than the default. Each energy had the default, and the program's search for lower electronic states.", "PBEsol": "Converged in the same way at its own lattice constant (+0.6%), with a cutoff of 420 eV. Its points began at r²SCAN+rVV10's, and it had no search of its own for other sites or paths.", "RPBE": "Converged in the same way at its own lattice constant (+1.9%), with a cutoff of 420 eV. Its points began at r²SCAN+rVV10's, and it had no search of its own for other sites or paths.", "search": "The learned potential PET-OMat-S v1.0.0, corrected to this case's 22 r²SCAN+rVV10 points, proposed the structures. From 6 unlike places it found 3 sites and traced 2 paths between sites, and 6 exchanges with one surface atom, of which DFT followed the lowest if it came within about 0.6 eV of the hops. Every energy here is DFT's, but which sites a saddle joins, and the stability of each point in other directions, rest on that corrected potential. An exchange that DFT didn't follow can still end far below the adatom's lowest site.", "left_out": "The energies have no zero-point or thermal part, and no spin–orbit coupling. The cell is neutral, and the surface has no defects but those named."}, "known_errors": ["No measurement on a strained, capped, alloyed or partly covered metal was compared. Against 87 measured barriers on flat faces, mostly of metals, r²SCAN+rVV10's median error is 26% (0.08 eV), more often too high than too low, which misses our mark of 20%. Between cases that share an adatom or a substrate and differ by over 0.1 eV, it has the right order in 169 of 186 pairs, with a mean error of 47% of the mean difference. The measurements have errors too, and those of different laboratories sometimes differ severalfold. On the 67 that all three have, the median errors are 25% in r²SCAN+rVV10, 26% in PBEsol and 19% in RPBE.", "Against 26 measured adsorption energies of metal atoms, nearly all on metals, r²SCAN+rVV10's median error is 26% (0.53 eV; always guessing the measured median gives 15%), and it binds too strongly in 21. That misses our mark of 10%.", "A harder search from other starts, begun on another potential, was made for 24 random cases of this sort. It changed none of 31 barriers by over 0.03 eV, and 2 more had a value in only one of the searches. Rearranged structures are only met by chance, and it met one over 0.1 eV below the usual search's lowest in 1 of those cases. In one its lowest site was 1.6 eV (20%) higher.", "In 15 random cases on flat metals, two more layers with a finer k-mesh and more vacuum changed barriers by a mean of 0.01 eV (2% of their mean size) and at most 0.03 eV, and adsorption energies by a mean of 0.04 eV (1% or less of their mean size) and at most 0.14 eV. In 1 case the larger cell gave no barrier. In one more the two cells' lowest sites were unlike structures, 2.8 eV apart.", "In 11 random cases on flat metals, a wider cell changed barriers by a mean of 0.01 eV (3% of their mean size) and at most 0.07 eV, and adsorption energies by a mean of 0.04 eV (1% of their mean size) and at most 0.11 eV. In one more the two cells' lowest sites were unlike structures, 1.1 eV apart."], "meanings": "An adsorption energy is from the clean slab and the free atom, and is negative where the atom binds. A barrier for hopping is the highest saddle on the lowest route that was found from the adatom's lowest site to a copy of it, less that site's energy. A structure counts as rearranged, and not as a site, if an atom of the slab has left its place, or if the adatom lies over 2 Å below where it would touch the slab from above (by covalent radii).", "energies_eV": {"barrier for hopping, in the easiest direction": {"r²SCAN+rVV10": 0.032, "PBEsol": 0.034, "RPBE": 0.023}, "adsorption energy": {"r²SCAN+rVV10": -1.925, "PBEsol": -2.362, "RPBE": -1.717}}, "agreement_between_methods": ["The barrier for hopping spans 0.011 eV among these 3 methods, or 37% of their mean size.", "The adsorption energy spans 0.645 eV among these 3 methods, or 32% of their mean size.", "They agree on the sign of each energy that more than one of them gives."], "rates_per_second": {"about": "At 25, 100, 250 and 400 °C, for crossing one copy of that saddle from the site that its barrier counts from, by transition-state theory with no tunnelling or recrossing. Every method takes r²SCAN+rVV10's prefactors, which treat the adatom alone, on a held slab, as a quantum harmonic oscillator. The prefactors haven't been checked against measurements, and an error of 0.1 eV in a barrier changes a rate 49-fold at 25 °C and 5.6-fold at 400 °C.", "hopping, in the easiest direction": {"prefactor": "2.2e12, 2.2e12, 2.2e12, 2.2e12 (from vibrations of 2.4, 2.4 and 4.5 THz at the site, and 2.6 and 4.5 THz across the saddle)", "note": "The barrier is under 3 kT from 25 °C in r²SCAN+rVV10, PBEsol and RPBE. The motion is then no longer by separate hops, and the rate is only a scale.", "r²SCAN+rVV10": "6.4e11, 8.2e11, 1.1e12, 1.3e12", "PBEsol": "5.9e11, 7.7e11, 1.0e12, 1.2e12", "RPBE": "9.1e11, 1.1e12, 1.3e12, 1.5e12", "fastest_over_slowest": "1.5, 1.4, 1.3, 1.2"}}, "routes_in_r²SCAN+rVV10": {"barrier for hopping, in the easiest direction": "Routes of this height span the whole plane. On the corrected potential one of them has 4 moves, of 0.6, 1.0, 1.0 and 0.6 Å, and advances by (-2.7, 0.0) Å."}, "sites_and_saddles_in_r²SCAN+rVV10": {"lowest site": {"place": "an hcp hollow (above an atom of the second layer)", "nearest_neighbours_A": "3 Al at 2.63", "height_over_the_clean_slab's_outermost_atom_A": 2.03, "most_displaced_atom_of_the_slab": "Al, by 0.06 Å", "adatom's_Bader_charge_e": -0.06, "adatom's_Hirshfeld_moment_muB": 4.75, "cell's_moment_muB": 4.86, "change_in_the_work_function_eV": -0.26, "atoms_around_the_adatom_A": "Mn 0.00 0.00 0.00; Al 1.41 0.81 -2.06; Al -1.41 0.81 -2.06; Al 0.00 -1.63 -2.06; Al 0.00 3.17 -1.99; Al 2.75 -1.59 -1.99; Al -2.75 -1.59 -1.99"}, "saddle of the hop": {"energy_over_the_lowest_site_eV": 0.032, "place": "0.2 Å from an fcc hollow (above no atom of the second layer)", "nearest_neighbours_A": "2 Al at 2.61, 1 Al at 2.69", "height_over_the_clean_slab's_outermost_atom_A": 2.04, "most_displaced_atom_of_the_slab": "Al, by 0.09 Å", "adatom's_Hirshfeld_moment_muB": 4.75, "cell's_moment_muB": 4.89, "change_in_the_work_function_eV": -0.26, "adatom's_rough_share_of_the_motion_along_the_path": 0.8, "atoms_around_the_adatom_A": "Mn 0.00 0.00 0.00; Al 1.42 -0.61 -2.10; Al -1.43 -0.61 -2.10; Al 0.00 1.80 -2.00; Al 0.00 -2.94 -1.97; Al 2.75 1.79 -2.02; Al -2.75 1.79 -2.02"}}, "clean_surface": {"work_function_eV": {"r²SCAN+rVV10": 4.14, "PBEsol": 4.13, "RPBE": 4.01}}, "free_atom": {"moment_muB": {"r²SCAN+rVV10": 5.0, "PBEsol": 5.0, "RPBE": 5.0}}, "run_times": ["r²SCAN+rVV10 relaxation of a bulk metal in the DFT code (1 atoms): 7 s on 8 vCPUs (AMD EPYC).", "r²SCAN+rVV10 relaxation of a clean slab (64 atoms): 68 s on 16 vCPUs (AMD EPYC).", "search for sites and paths on the learned potential PET-OMat-S v1.0.0 (65 atoms): 156 s on 8 vCPUs (AMD EPYC).", "r²SCAN+rVV10 single points that steer the search in the DFT code, 5 runs (65 atoms): 10 to 12 s each on one H100.", "search for sites and paths on the learned potential PET-OMat-S v1.0.0, corrected to the DFT points so far, 4 runs (65 atoms): 260 to 453 s each on 8 vCPUs (AMD EPYC, Intel Xeon).", "r²SCAN+rVV10 points that settle a minimum, and its search for lower states, in the DFT code, 2 runs (65 atoms): 24 s each on one H100.", "r²SCAN+rVV10 points that settle a saddle, and its search for lower states, in the DFT code, 3 runs (65 atoms): 33 to 56 s each on one H100.", "r²SCAN+rVV10 single point of a clean slab, with the search for lower states, in the DFT code (64 atoms): 214 s on 16 vCPUs (AMD EPYC 9755).", "r²SCAN+rVV10 states of a free atom in the DFT code (1 atoms): 39 s on 8 vCPUs (AMD EPYC).", "r²SCAN+rVV10 single points for the adatom's vibrations in the DFT code, 2 runs (65 atoms): 19 to 22 s each on one H100.", "PBEsol relaxation of a bulk metal in the DFT code (1 atoms): 5 s on 8 vCPUs (AMD EPYC).", "PBEsol relaxation of a clean slab, 2 runs (64 atoms): 31 to 43 s each on 16 vCPUs (AMD EPYC, Intel Xeon).", "PBEsol single point of a clean slab, with the search for lower states, in the DFT code (64 atoms): 60 s on 16 vCPUs (AMD EPYC).", "PBEsol states of a free atom in the DFT code (1 atoms): 10 s on 8 vCPUs (AMD EPYC).", "PBEsol points that settle a minimum, and its search for lower states, in the DFT code, 2 runs (65 atoms): 21 s each on one H100.", "PBEsol points that settle a saddle, and its search for lower states, in the DFT code, 2 runs (65 atoms): 29 s each on one H100.", "RPBE relaxation of a bulk metal in the DFT code (1 atoms): 6 s on 8 vCPUs (AMD EPYC).", "RPBE relaxation of a clean slab, 2 runs (64 atoms): 24 to 107 s each on 16 vCPUs (Intel Xeon).", "RPBE single point of a clean slab, with the search for lower states, in the DFT code (64 atoms): 262 s on 16 vCPUs (Intel Xeon).", "RPBE states of a free atom in the DFT code (1 atoms): 13 s on 8 vCPUs (AMD EPYC).", "RPBE points that settle a minimum, and its search for lower states, in the DFT code, 2 runs (65 atoms): 27 to 32 s each on one H100.", "RPBE points that settle a saddle, and its search for lower states, in the DFT code, 2 runs (65 atoms): 26 to 34 s each on one H100."]}